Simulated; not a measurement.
{"what": "Modifying a surface, as before an etch: OH replaced by Br, on hydroxylated bixbyite In₂O₃(111), with 3.4 bridging OH per nm²", "coverage": "4 exchanges in the cell, which is 2.3 per nm², or 4 for each (1×1) cell of the unreconstructed face", "series": "The coverage changes, through 1, 2, 4 and 6 in the cell.", "method": "Plane-wave PAW DFT in our DFT code, with a smooth cutoff centred on 570 eV, a Γ-centred 2×2 mesh, a dipole correction, and Gaussian smearing of 0.02 eV, extrapolated to zero. Slabs and gases were relaxed in r²SCAN+rVV10. RPBE, rev-vdW-DF2 and HSE06 are single points on the r²SCAN+rVV10 structures and lattice, and of those only rev-vdW-DF2 has dispersion. The cell keeps the untreated lattice, so a modified layer can be strained. Energies have no zero-point, thermal or spin–orbit terms, and none is a barrier. Each slab's energy had a search for lower electronic states, spin-polarised ones included (a lighter one in HSE06). Each gas is the lowest of a few shapes, in each functional's own lowest spin, which needn't be the measured ground state.", "starting_surface": "In₄₈H₁₂O₇₈, over 177.7 Å². The slab was cut from the bulk crystal, with 3 trilayers, of which the lowest is held. Water was split on it, at places that were sought with the learned potential PET-MAD and ranked in r²SCAN+rVV10. Its back has the same ending, which is held too.", "search": "Basin hopping with short anneals, on the learned potentials PET-MAD-XS and PET-MAD-S (1.6), which have no spin, tried 6,444 structures, with the added atoms on the surface, in its bonds and beneath it. The lowest structures with other added elements were also tried here, first on a learned potential. The surface's own atoms could move, but none was added or lost beyond the exchange, which fixes only the net composition. A structure didn't count if a molecule had come off (but for a hydride that hydrogen bonds hold), if two like added atoms had bonded, if one lay among the held atoms, or if it stood over 6 Å above the starting top. DFT calculated 16 of them and relaxed 10, with PET-MAD-S choosing the optimiser's steps. The lowest in this cell needn't be the real surface's form, nor one that it can reach.", "known_errors": "This surface's values haven't been checked against measurements. On elemental metals, r²SCAN+rVV10 overbound 14 measured adatoms by a mean 12% of their bonds (0.41 eV), and RPBE erred by 5%. Against nine measured enthalpies of reactions among main-group gases, the bare electronic energies were off by a mean 2% (0.16 eV) in r²SCAN+rVV10, 8% in RPBE, 5% in rev-vdW-DF2 and 2% in HSE06. Against four of tungsten's fluorides, which also lack spin–orbit coupling, r²SCAN+rVV10 overbound by a mean 7% (0.9 eV). Removal energies haven't been checked against measurements, and aren't etch rates. They can jump by several eV between coverages, with how well the hole heals. Of about 1,600 whose remaining atoms another calculation also reached, a fifth were over 10% lower with the rest in its lowest known form. RPBE's removal energies can be far below the others'. In one test each on Si, TiN and HfO₂, relaxing the slabs in RPBE at its own volume raised them by 1, 5 and 19% (up to 0.65 eV), which closed under a fifth of that difference. A second search, twice as hard and from another seed, ended over 0.05 eV a cell above or below the first in 3 of 78 plain overlayers, and in 33 of 76 rebuilt layers. Those 33 differed by a median 3% of the mean reaction energy (0.04 eV), and four by over 10%. On the same structures and one k-point, VASP differed from our DFT code by a mean 0.7% in both 173 reaction energies (0.01 eV) and 100 removal energies (0.03 eV).", "lowest_structure_in_r²SCAN+rVV10": "The added atoms lie on the surface, and break none of its back bonds.", "reaction_energies_eV (negative is downhill)": [{"reaction": "OH(surface) + HBr(g) → Br(surface) + H₂O(g)", "mean_from_the_starting_surface": {"r²SCAN+rVV10": -1.1, "RPBE": -0.88, "rev-vdW-DF2": -1.0, "HSE06": -1.08}, "methods_on_its_sign": "they agree", "mean_from_2_to_4_in_the_cell": {"r²SCAN+rVV10": -0.93, "RPBE": -0.72, "rev-vdW-DF2": -0.85, "HSE06": -0.91}}, {"reaction": "OH(surface) + 1/2 Br₂(g) → Br(surface) + 1/2 O₂(g) + 1/2 H₂(g)", "mean_from_the_starting_surface": {"r²SCAN+rVV10": 0.86, "RPBE": 1.01, "rev-vdW-DF2": 0.98, "HSE06": 1.0}, "methods_on_its_sign": "they agree"}], "taking_off_an_atom": {"about": "The energy to take one atom of the surface into the gas, alone or with ligands from within 5 Å. PET-MAD-S ranked up to 12 unlike atoms that have enough within that reach, mostly with only their own and the nearest others, and DFT relaxed what the easiest of those left behind. That had no further search, so each value is an upper bound on its reaction's energy in this cell. A lone atom was taken from a modified site. Bonds and moves are net changes, since a like atom can drop into the hole. Only these products were tried.", "from_this_surface": [{"leaves_as": "InBr₃(g)", "its_unpaired_electrons_in_r²SCAN+rVV10": 0, "energy_eV": {"r²SCAN+rVV10": 8.58, "RPBE": 5.42, "rev-vdW-DF2": 7.43, "HSE06": 6.95}, "methods_on_the_sign": "they agree", "bonds_cut": {"In–O": 5, "In–Br": 7}, "its_ligands": "It had none of its 3 ligands, and took 3 from other atoms.", "atoms_tried": 1, "largest_move_of_the_rest_Å": 0.5}]}, "the_modified_layer": {"about": "All in r²SCAN+rVV10, as means over each group. For the surface's own atoms, two numbers are the values before and after the modification. Bonds are judged by distance. A back bond joins two of the starting surface's atoms, other than H and terminal groups, and counts as broken once it's 25% longer or another atom has gone into it. ICOHP (more negative for a stronger covalent bond, and not a bond energy) and the bond order ICOBI come from our DFT code's own, still provisional projection, and compare only between bonds of the same elements. Bader's charges are left out where their basins are in doubt. Löwdin's depend on the projection, and show only trends.", "added_atoms": [{"atoms": "3 Br, bonded to 2 In", "height_over_those_Å": 1.95, "Bader_charge_e": -0.62, "Löwdin_charge_e": -0.24, "Br–In": {"length_Å": 2.827, "range_Å": [2.76, 2.92], "ICOHP_eV": -2.71, "ICOBI": 0.41}}, {"atoms": "1 Br, bonded to 3 In", "height_over_those_Å": 1.93, "Bader_charge_e": -0.58, "Löwdin_charge_e": -0.15, "Br–In": {"length_Å": 2.835, "range_Å": [2.76, 2.94], "ICOHP_eV": -2.45, "ICOBI": 0.36}}], "lowest_and_highest_added_atom_over_the_starting_top_Å": [-0.47, -0.33], "mean_distance_to_the_nearest_like_added_atom_Å": {"Br": 5.0}, "the_surface's_atoms": [{"atoms": "7 In, bonded to 1 Br of the added atoms", "rise_Å": -0.03, "Bader_charge_e": [1.96, 1.91], "change_of_Löwdin_charge_e": -0.08, "back_bonds_an_atom": {"before": 6.0, "kept": 5.0, "lost_in_the_exchange": 1.0}, "kept_back_bonds": {"to": "O", "length_Å": [2.2, 2.183], "ICOHP_eV": [-3.46, -3.54], "ICOBI": [0.419, 0.427]}}, {"atoms": "1 In, bonded to 2 Br of the added atoms", "rise_Å": -0.03, "Bader_charge_e": [1.97, 1.85], "change_of_Löwdin_charge_e": -0.17, "back_bonds_an_atom": {"before": 6.0, "kept": 4.0, "lost_in_the_exchange": 2.0}, "kept_back_bonds": {"to": "O", "length_Å": [2.171, 2.148], "ICOHP_eV": [-3.66, -3.8], "ICOBI": [0.437, 0.461]}}], "broken_back_bonds_in_the_cell": 0}, "levels_eV": {"about": "The edges are the highest filled and lowest empty levels on the mesh, from the vacuum over the top face. The whole slab's are often states of its untreated back, so the upper half's take only levels with a third or more of their weight above about the starting slab's middle, and can jump by 1 eV or more as a level crosses that share. They are a thin slab's, which may be surface states, and aren't the bulk's ionisation energy or electron affinity.", "edges": {"r²SCAN+rVV10": {"before": {"whole_slab": [-5.77, -4.0], "upper_half": [-5.77, -4.0]}, "after": {"whole_slab": [-7.05, -5.16], "upper_half": [-7.06, -5.16]}}, "HSE06": {"before": {"whole_slab": [-6.43, -3.7], "upper_half": [-6.43, -3.7]}, "after": {"whole_slab": [-7.74, -4.9], "upper_half": [-7.74, -4.9]}}}, "rise_of_the_vacuum_level_over_the_held_atoms'_potential": {"r²SCAN+rVV10": 1.27, "RPBE": 1.22, "rev-vdW-DF2": 1.19, "HSE06": 1.31}}, "other_structures": {"others_that_r²SCAN+rVV10_relaxed_to_within_0.01_to_0.2_eV_a_cell": 2, "some_with_other_sites_or_bonds (which needn't be the next lowest)": [{"r²SCAN+rVV10_energy_above_this_one_eV_a_cell": 0.23, "added_atoms": "3 Br bonded to 3 In; 1 Br bonded to 2 In. Broken bonds of the surface's own: 0."}, {"r²SCAN+rVV10_energy_above_this_one_eV_a_cell": 0.71, "added_atoms": "2 Br bonded to 2 In; 2 Br bonded to 3 In. Broken bonds of the surface's own: 2."}]}, "structure": {"about": "Relaxed in r²SCAN+rVV10, in Cartesian Å, and without its 89 deepest atoms.", "cell": [[14.324, 0.0, 0.0], [-7.162, 12.405, 0.0], [0.0, 0.0, 30.0]], "added": ["Br 1.89 4.92 12.31", "Br 1.80 11.65 12.31", "Br -3.86 8.33 12.31", "Br 5.54 11.43 12.17"], "others": ["H -0.09 1.95 12.31", "H -5.40 11.52 12.30", "O 0.02 1.96 11.35", "O -5.44 11.46 11.33", "O 3.68 1.84 10.97", "O 10.88 2.29 10.96", "O 6.92 8.28 10.96", "O 8.98 5.01 10.87", "O 5.49 5.27 10.86", "O 7.00 2.13 10.86", "O -1.95 5.02 10.77", "O 3.77 8.19 10.76", "O -1.85 11.57 10.76", "In 7.33 6.27 10.47", "In 5.21 3.20 10.47", "In 8.93 2.93 10.47", "In 10.85 0.22 10.44", "In 8.71 9.34 10.42", "In 1.88 2.88 10.42", "In 7.19 0.02 10.30", "In 3.56 6.14 10.30", "In 10.71 6.23 10.29", "In 0.04 0.02 10.20", "In -1.66 3.04 10.10", "In -3.69 12.33 10.08", "In 5.36 9.37 10.07", "In 2.08 9.14 9.99", "In -0.29 6.02 9.98", "In -1.81 9.64 9.98", "O -1.85 7.57 9.77", "O 1.52 7.01 9.77", "O 0.32 10.20 9.76", "O 9.12 7.47 9.55", "O 3.29 4.15 9.54", "O 9.07 0.78 9.54", "O 3.66 10.70 9.51", "O 0.29 3.93 9.44", "O -3.91 10.18 9.43", "O 12.66 0.91 9.31", "O 7.15 10.51 9.31", "O 1.65 0.99 9.26"]}, "run_times": ["r²SCAN+rVV10 relaxation of the starting surface in our DFT code, with other functionals' single points (138 atoms): 1,488 s on 16 vCPUs (Intel Xeon).", "r²SCAN+rVV10 relaxations of a gas in our DFT code, with other functionals' single points, 6 runs (2 to 4 atoms): 29 to 800 s each on 8 vCPUs (AMD EPYC).", "relaxations with the treatment undone, on the learned potential PET-MAD-S (1.6): 290 s on 16 vCPUs (Intel Xeon).", "HSE06 single points in our DFT code, from r²SCAN+rVV10's states (138 atoms): 56 s on one H200.", "basin hopping on the learned potentials PET-MAD-XS and PET-MAD-S (1.6), 2 runs (134 atoms): 1,606 to 1,689 s each on 16 vCPUs (AMD EPYC, Intel Xeon).", "r²SCAN+rVV10 relaxations of a coverage's candidates in our DFT code, with other functionals' single points (134 atoms): 4,871 s on 16 vCPUs (Intel Xeon 6975P-C).", "relaxations with a learned potential, and not DFT (134 atoms): 1 s on one shared H100.", "r²SCAN+rVV10 relaxations of the surfaces that products leave behind, in our DFT code, with other functionals' single points (130 atoms): 1,337 s on 16 vCPUs (AMD EPYC).", "HSE06 single points in our DFT code, from r²SCAN+rVV10's states (134 atoms): 6,025 s on 32 vCPUs (AMD EPYC 9755)."]}